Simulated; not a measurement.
{"fragment": "SiH3Cl", "formula": "SiH3Cl", "covered_by": "F*, 24 in the cell, or 17.7 a nm²", "face": "Mo₃Si(110)", "about": "Part of a network of reactions for the thermal atomic layer deposition of Mo3Si on itself. The slab was cut from the crystal at rev-vdW-DF2's lattice (a = 4.891 Å), and is 6.7 Å thick, with its lowest 44% of atoms held and Si outermost. In rev-vdW-DF2 it had the lowest surface energy of 15 endings of 5 low-index faces that aren't polar, each in its smallest cell, at chemical potentials midway between those of the film's equilibria with its two neighbouring solids. In rev-vdW-DF2's tests of this slab with Cl, CO and an adatom, a finer k-mesh than the energies' moved an energy of adsorption by up to 0.008 eV (0.5%), a wider cell (where the site was the same) by 0.005 eV (0.3%), and more held layers by 0.05 eV (3.1%), where the percentages are of those energies' mean size.", "method": "Plane-wave PAW DFT in our DFT code. rev-vdW-DF2 made the structures and vibrations, from starts that learned potentials proposed, and r²SCAN+rVV10, optB88-vdW and RPBE are single points on those structures. optB88-vdW is close kin to rev-vdW-DF2, so their agreement shows little. RPBE has no dispersion, so it binds large fragments too weakly, to the slab and to each other. A star marks what is adsorbed. Energies are electronic, with no zero-point energy unless they say so. PET-MAD ran with D3 dispersion. The slab is Mo48Si24, with its lowest 32 atoms held, in a cell of 1.35 nm² by 25 Å, with a dipole correction. Its k-mesh is 2×2 shifted for structures and 3×3 shifted for energies, which are extrapolated from a Gaussian smearing of 0.2 eV. Each energy had a search for lower electronic states. rev-vdW-DF2's also tested for a magnet, and the other methods have spin only where it found one. In a bond or a structure the slab's atoms are marked (s) and the layer's (l), and z is from the slab's highest atom under the layer alone. Atoms count as bonded within 1.22 times the sum of their covalent radii plus 0.1 Å, and hollows of different stacking aren't told apart. Wavenumbers are with the slab held still, so by the reduced mass the stretch of a bond to one of its atoms is too low, by up to about half where that atom is much the lighter. The layer is held still too, so the stretch of a heavy atom's bond to one of its light atoms can be several times too low. The layer's copies are spectators, and whatever the equation names is added to them. Every structure has that same count, which stay whole on the slab but are arranged anew, and its energy is taken against the layer alone, as its own search arranged it, which needn't be the lowest way. What is added can squeeze the spectators into the rest of a small cell, which can cost more than on a wide face at this coverage. Only a metal atom that is added, bare or in a complex, may bond to spectators, and not if one of its ligands is their like. Any other bond to one counts as another species, and so as another step. Whether such a layer would form, or last at a process's temperature, isn't tested here.", "the_layer_alone_in_rev-vdW-DF2": {"copies_by_their_bonds": {"F to 1 Mo and 1 Si": 16, "F to 1 Si": 8}, "it_rebuilds_the_face": "It moves atoms of the slab by up to about 0.9 Å."}, "known_errors": ["Against 9 binding energies of H, O and small molecules on Ru, Rh and Ir, derived from measurements, the mean absolute error was 0.33 eV (29% of the mean size) in rev-vdW-DF2, 0.49 (43%) in r²SCAN+rVV10, 0.33 (29%) in optB88-vdW and 0.29 (25%) in RPBE. In rev-vdW-DF2, all of them were too strong. RPBE's error is mostly that of NH₃ and two alkanes, which it binds too weakly or not at all. In rev-vdW-DF2, 7 differences between them of over 0.2 eV (0.61 on average) were 25% off, and 100% had the right sign. So rev-vdW-DF2 missed our pass mark (0.2 eV and 25%, with differences under 50% off and 85% right in sign). Trends between faces are barely tested. No measured case had a halogen, a precursor or a large ligand, or was on Mo or a compound.", "That check is of clean faces. Among spectators only two values were checked, water's binding among O on Ru and CO's barrier to burning among O on Rh (with 0.44 of a layer, against the measured 0.5), and the mean absolute error was 0.18 eV (20% of the mean size) in rev-vdW-DF2, 0.33 (37%) in r²SCAN+rVV10, 0.18 (21%) in optB88-vdW and 0.27 (30%) in RPBE. These are too few for a pass.", "A lower arrangement may exist. A fragment that is no step's reactant has seldom had such a start.", "Of 161 random states and tops on covered faces, a search twice as long from another seed found one lower by over 0.1 eV for 29 (18%), by 1.12 eV at most, and only a higher one for 25. It found one for 1 of the 2 that had none.", "In 14 random cases with no spin in the narrower cells, VASP's r²SCAN+rVV10 gave the saddles' heights over their two ends within 0.008 eV of this program's on average (1.0% of their mean size), and 0.04 eV at worst."], "search": "The learned potential PET-MAD relaxed 112 starts, and then 96 changes to the lowest. The starts brought the free molecule down onto the layer or into a hole in it, or took its poses from the clean face, so a lower form may lie behind a barrier. Some were set aside, as one of the slab's atoms left its site (48 starts); it broke up (3 starts). Another learned potential relaxed the lowest again. DFT relaxed 5 of the proposed structures.", "reaction": "SiH3Cl(g) → SiH3Cl*", "its_energy_eV": {"covered": {"rev-vdW-DF2": -0.26, "r²SCAN+rVV10": -0.28, "optB88-vdW": -0.38, "RPBE": 0.11, "range": "0.49 eV, 190% of their mean size (0.12 eV without RPBE)", "signs": "differ, but only by RPBE's"}, "clean": {"rev-vdW-DF2": -1.57, "r²SCAN+rVV10": -1.69, "optB88-vdW": -1.43, "RPBE": -0.9}}, "rise_from_the_clean_face_eV": {"rev-vdW-DF2": 1.31, "r²SCAN+rVV10": 1.41, "optB88-vdW": 1.06, "RPBE": 1.01, "range": "0.40 eV, 33% of their mean size (0.35 eV without RPBE)", "signs": "agree"}, "in_rev-vdW-DF2": {"bonded": "it lies clear of the slab", "bonded_on_the_clean_face": "Si to 2 Mo and 2 Si; H to 1 Mo (×2)", "bonds_to_the_slab_Å": "none, and the nearest contact is 3.80 Å", "own_bonds_Å": {"Si1–H2": 1.49, "Si1–H3": 1.49, "Si1–H4": 1.49, "Si1–Cl5": 2.07}, "bader_charge_e": 0.03, "bader_charges_e": {"Si1": 2.69, "H2": -0.64, "H3": -0.64, "H4": -0.63, "Cl5": -0.74}, "work_function_eV": {"the_layer_alone": 6.38, "with_it": 6.28}, "wavenumbers_cm-1": "18 30 43 53 69 113 516 638 642 918 927 930 2183 2197 2205", "to_the_nearest_spectators_Å": ["H2–F(l) 2.80", "H4–F(l) 2.87", "Cl5–F(l) 3.35"], "structure_Å": "Si1 0.00 0.00 3.90; H2 0.38 -1.12 3.00; H3 0.05 -0.44 5.32; H4 0.88 1.17 3.67; Cl5 -1.95 0.55 3.47; F(l) 0.36 -2.58 0.60; F(l) 2.18 2.12 1.30; F(l) -3.64 0.25 0.59"}, "notes": ["SiH3Cl* is bound differently on the clean face (Si to 2 Mo and 2 Si; H to 1 Mo (×2)), so the two faces' values are of unlike states."], "notes_on_the_results": {"doubts": ["SiH3Cl*, with the layer, moves an atom of the slab by about 0.94 Å, so it doesn't simply lie on the face as that was cut."]}, "run_times": ["a search for a fragment's layers with the learned potential PET-MAD (104 atoms): 5,550 s on 16 vCPUs (AMD EPYC).", "anneals by molecular dynamics, and relaxations with a learned potential, and not DFT (96 atoms): 98 s on one shared H100.", "relaxations with a learned potential, and not DFT, 2 runs (96 to 101 atoms): 1 to 2 s each on one shared H100.", "rev-vdW-DF2 relaxation of a slab in our DFT code, 10 runs (96 to 101 atoms): 54 to 540 s each on 16 vCPUs (AMD EPYC, Intel Xeon).", "rev-vdW-DF2 single point on a slab in our DFT code, with a search for lower electronic states, 4 runs (96 to 101 atoms): 72 to 603 s each on 16 vCPUs (AMD EPYC, Intel Xeon).", "a search for a fragment's poses with the learned potential PET-MAD (77 atoms): 253 s on 16 vCPUs (AMD EPYC).", "a search for a fragment's poses among spectators with the learned potential PET-MAD (101 atoms): 1,501 s on 16 vCPUs (AMD EPYC).", "r²SCAN+rVV10 single point on a slab in our DFT code, with a search for lower electronic states, 2 runs (96 to 101 atoms): 292 to 349 s each on 16 vCPUs (Intel Xeon).", "optB88-vdW single point on a slab in our DFT code, with a search for lower electronic states, 2 runs (96 to 101 atoms): 74 to 139 s each on 16 vCPUs (Intel Xeon).", "RPBE single point on a slab in our DFT code, with a search for lower electronic states, 2 runs (96 to 101 atoms): 52 to 98 s each on 16 vCPUs (AMD EPYC, Intel Xeon).", "rev-vdW-DF2 force constants of an adsorbate by finite differences in our DFT code (101 atoms): 473 s on 16 vCPUs (AMD EPYC)."]}